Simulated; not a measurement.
{"material": "amorphous SiO₂/largely crystalline HfO₂ with an oxide layer of 50% Tb and 50% Zr", "family": "dipole layers between amorphous silica and largely crystalline hafnia", "design": {"dopant": "Zr", "codopant": "Tb", "share": 50}, "added_cations_1e14_per_cm2": {"Tb": 3.63, "Zr": 3.63}, "method": "Learned potentials made this structure. NEP89 quenched the two films, and PET-MAD relaxed them, and then, with every mass set to 25 u, melted the middle of the stack at 5000 K, held it at 3200 K for 4.5 ps, cooled it to 1400 K in 9 ps and then to 100 K, and relaxed it. r²SCAN in our DFT code at 500 eV (PAW, Γ point, dipole correction) then relaxed it for up to 12 steps, towards 0.12 eV/Å. Atoms tagged 0 stayed where the potentials put them, and those tagged 2 moved as one body. The undoped stacks' and crystalline oxides' values were calculated beforehand in our DFT code, with the same PAW files. A threshold shift is the vacuum step of a blank, which is the same stack with a layer of HfO₂, less this stack's. The learned potential is poor for open 4f shells, so it melted Y in place of Tb, and only the DFT relaxation tells the two apart. There Tb is trivalent, with its 4f electrons held in the core, so their levels are left out of the gap.", "check_against_measurements": "This method missed its check: for six elements, differences between mean shifts were 0.32 V off, where 0.25 was allowed and predicting no change gives 0.44. That supports a large change's direction, and not its size. The other quantities are unchecked. No measured shift was compared for Tb. No measured shift was compared for Zr.", "limits": "There is no silicon channel, gate metal or fixed charge, and the layer was put at the interface by hand. The potentials have no explicit long-range electrostatics. PET-MAD's energies favour large dipoles more than r²SCAN's do, so it probably exaggerates differences between layers. The slab's free faces can set its gap. The melt's height is fixed by an assumed volume for each oxide, which the added thickness mostly repeats.", "note": "This is one small glass. Its step scatters from glass to glass by 0.6 to 1.2 V, depending on the layer, so only the mean of many is a prediction. A state's shares are as our DFT code divides it among the atoms, and another division would give other shares.", "caution": "Some of these results are doubtful; see the notes after them.", "zero_of_the_shifts": "The blank only adds HfO₂ to HfO₂, which should shift nothing, yet its vacuum step lies 0.26 ± 0.05 V from that of the stack with no layer, for an unknown cause. So the zero of these shifts is unsure by about that much, and those from the blank were mostly more negative than the measured ones.", "threshold_shift_of_all_cells_V": {"mean": -0.348, "standard_error": 0.06, "cells": 125, "mean_from_the_stack_with_no_layer": -0.085}, "r2SCAN": {"vacuum_step_hafnia_less_silica_eV": -1.214, "slab_gap_eV": 4.25, "highest_filled_state_shares": {"O": 0.95, "Si": 0.0, "Hf": 0.04, "Tb": 0.0, "Zr": 0.0}, "lowest_empty_state_shares": {"O": 0.43, "Si": 0.0, "Hf": 0.52, "Tb": 0.0, "Zr": 0.04}, "threshold_shift_V": -0.431, "largest_force_left_eV_per_angstrom": 0.118, "dopants": {"Tb": {"effective_coordination_number": 4.79, "oxygen_bond_angstrom": 2.268, "share_of_its_oxygens_on_Si": 0.37, "share_of_its_oxygens_on_Hf": 0.58}, "Zr": {"effective_coordination_number": 5.36, "oxygen_bond_angstrom": 2.071, "share_of_its_oxygens_on_Si": 0.21, "share_of_its_oxygens_on_Hf": 0.68}}, "Si_O_Si_bridges": 43, "oxygens_on_one_Si": 10, "O_O_bonds": 0}, "structure_from_the_learned_potentials": {"cell_angstrom": [10.5, 10.5, 29.0], "elements": "O O O O O O Si Si Si O O O Si O Si Si Si Si O O O O O Si O O O Si O O Si O O O Si O O O Si O O Si O O O O O Si Si O Si O O O O O Si O O Si O Si O Si Si Si O O Si O O O O Hf Hf O Hf Hf O O Hf O O O Hf O O O O O O O Hf O Hf O O O O O Hf Hf O O O Hf Hf Hf O Hf O Hf O O O Hf O Hf O O O O O Hf O O O O O Hf O O Hf O Hf O O O Hf O O Hf Hf O Tb O O O O Zr Zr O O O O O Tb O Tb O Tb O Zr Zr O O", "tags": "1100110000001101000110000111010110110110110000010000101110000101010101111222211212222121212221212122212221121111211212122121111222121111111122121111111111111111111111", "positions_angstrom": [[7.344, 9.54, 12.271], [3.03, 5.431, 10.52], [2.245, 6.961, 5.971], [9.739, 0.756, 5.184], [1.449, 0.97, 11.072], [5.763, 10.286, 10.538], [4.377, 3.445, 6.752], [8.325, 4.834, 6.533], [2.793, 5.748, 6.899], [3.972, 4.904, 6.12], [1.731, 2.239, 8.822], [9.006, 8.667, 5.512], [2.618, 5.731, 13.957], [3.475, 8.892, 14.191], [6.05, 4.673, 8.76], [6.44, 0.355, 11.842], [5.438, 9.182, 6.588], [8.047, 7.608, 6.309], [8.058, 1.578, 6.955], [3.07, 2.892, 10.975], [4.279, 7.625, 10.949], [2.16, 9.079, 7.722], [0.265, 2.458, 6.761], [9.608, 6.411, 8.544], [4.755, 3.789, 8.312], [7.199, 1.777, 11.584], [7.528, 9.131, 17.976], [0.669, 10.093, 11.346], [3.973, 8.956, 5.913], [8.752, 3.752, 11.594], [6.451, 1.424, 6.833], [2.284, 4.505, 12.947], [9.88, 5.808, 12.635], [10.213, 9.863, 7.391], [9.836, 5.011, 11.291], [0.713, 4.215, 10.921], [1.187, 9.284, 5.314], [5.546, 5.996, 9.478], [2.525, 1.657, 10.08], [9.506, 5.06, 7.645], [9.371, 5.966, 10.067], [8.667, 9.844, 13.229], [5.422, 9.258, 8.232], [1.712, 4.614, 7.371], [3.032, 2.526, 6.638], [6.487, 8.022, 6.182], [5.645, 2.652, 6.121], [4.012, 6.513, 9.794], [9.346, 2.083, 6.095], [3.34, 6.514, 8.212], [2.411, 8.58, 6.186], [6.914, 4.845, 7.379], [5.422, 0.507, 13.086], [8.411, 7.38, 7.918], [0.467, 9.404, 9.891], [9.802, 10.475, 12.177], [2.298, 4.279, 11.337], [0.404, 7.352, 8.315], [8.251, 6.157, 5.596], [1.647, 2.975, 7.393], [6.047, 0.08, 6.029], [1.895, 8.642, 13.814], [5.942, 1.275, 8.366], [7.135, 3.413, 11.301], [10.173, 9.781, 5.77], [5.118, 0.101, 9.118], [8.738, 3.546, 5.611], [3.624, 0.622, 9.486], [0.667, 8.96, 8.335], [6.948, 3.765, 9.753], [1.565, 9.221, 12.346], [2.244, 5.404, 15.48], [3.263, 6.202, 19.318], [2.217, 4.323, 22.283], [9.214, 4.317, 22.29], [0.465, 0.182, 21.992], [0.47, 6.907, 23.385], [9.427, 5.622, 18.414], [5.902, 4.198, 20.11], [7.468, 5.432, 22.005], [0.271, 8.484, 19.547], [7.468, 0.183, 21.999], [5.72, 5.763, 23.816], [0.45, 2.904, 21.801], [3.966, 1.654, 23.384], [5.872, 7.148, 18.712], [2.215, 0.514, 23.802], [3.394, 4.388, 17.574], [5.714, 2.951, 23.769], [5.577, 9.408, 20.221], [2.225, 8.207, 23.748], [3.984, 8.156, 21.796], [0.462, 1.655, 23.384], [9.146, 4.471, 20.162], [3.975, 6.909, 23.384], [9.111, 1.234, 16.81], [9.221, 8.204, 23.762], [6.927, 6.434, 13.97], [2.221, 5.767, 23.808], [2.209, 2.953, 23.751], [5.721, 9.568, 22.28], [10.008, 3.137, 16.642], [9.217, 0.509, 23.809], [3.97, 0.183, 21.99], [5.725, 8.205, 23.759], [3.968, 4.271, 19.458], [7.328, 8.206, 19.69], [5.72, 4.318, 22.292], [5.699, 8.437, 15.545], [4.384, 0.754, 19.702], [2.123, 3.887, 20.161], [6.482, 7.018, 16.719], [5.712, 0.508, 23.807], [9.457, 1.853, 19.603], [0.5, 4.665, 17.598], [7.464, 1.655, 23.392], [6.829, 1.33, 19.199], [9.216, 9.568, 22.282], [1.125, 2.12, 17.663], [9.223, 5.761, 23.813], [3.974, 2.904, 21.803], [5.241, 0.741, 16.207], [3.972, 5.431, 22.0], [2.23, 5.997, 17.391], [9.017, 7.133, 19.673], [2.198, 8.86, 20.075], [5.743, 5.341, 16.197], [9.208, 2.952, 23.767], [7.462, 2.902, 21.806], [2.219, 9.573, 22.276], [9.041, 9.573, 20.178], [0.467, 5.429, 21.999], [3.943, 8.085, 19.364], [2.421, 1.005, 20.082], [0.981, 2.251, 19.72], [9.654, 4.257, 15.057], [0.639, 7.002, 18.287], [8.393, 3.845, 17.817], [5.858, 4.698, 14.264], [3.35, 7.767, 17.262], [0.464, 8.154, 21.799], [7.473, 6.909, 23.391], [7.668, 3.126, 19.633], [7.474, 8.153, 21.801], [9.084, 6.448, 14.467], [4.318, 2.378, 18.644], [4.726, 2.988, 14.796], [2.626, 0.452, 16.164], [0.062, 9.874, 18.088], [8.517, 0.334, 18.473], [4.077, 9.478, 16.209], [8.427, 6.529, 16.822], [0.984, 9.227, 15.013], [9.058, 8.565, 14.04], [4.222, 6.02, 13.744], [4.088, 9.924, 18.308], [3.523, 2.421, 16.548], [8.172, 0.67, 14.079], [9.302, 2.61, 13.628], [6.121, 4.161, 12.258], [5.221, 7.864, 13.028], [7.315, 3.177, 14.472], [0.636, 0.274, 16.275], [6.173, 1.513, 14.661], [1.714, 7.04, 13.632], [0.312, 1.883, 15.06]]}, "structure_after_r2SCAN": {"cell_angstrom": [10.5, 10.5, 29.0], "elements": "O O O O O O Si Si Si O O O Si O Si Si Si Si O O O O O Si O O O Si O O Si O O O Si O O O Si O O Si O O O O O Si Si O Si O O O O O Si O O Si O Si O Si Si Si O O Si O O O O Hf Hf O Hf Hf O O Hf O O O Hf O O O O O O O Hf O Hf O O O O O Hf Hf O O O Hf Hf Hf O Hf O Hf O O O Hf O Hf O O O O O Hf O O O O O Hf O O Hf O Hf O O O Hf O O Hf Hf O Tb O O O O Zr Zr O O O O O Tb O Tb O Tb O Zr Zr O O", "tags": "1100110000001101000110000111010110110110110000010000101110000101010101111222211212222121212221212122212221121111211212122121111222121111111122121111111111111111111111", "positions_angstrom": [[7.524, 9.508, 12.108], [3.216, 5.436, 10.53], [2.245, 6.961, 5.971], [9.739, 0.756, 5.184], [1.564, 1.005, 11.08], [5.774, 10.304, 10.54], [4.377, 3.445, 6.752], [8.325, 4.834, 6.533], [2.793, 5.748, 6.899], [3.972, 4.904, 6.12], [1.731, 2.239, 8.822], [9.006, 8.667, 5.512], [3.008, 5.662, 13.772], [3.717, 8.773, 13.994], [6.05, 4.673, 8.76], [6.579, 0.329, 11.789], [5.438, 9.182, 6.588], [8.047, 7.608, 6.309], [8.058, 1.578, 6.955], [3.279, 2.859, 10.846], [4.337, 7.717, 10.838], [2.16, 9.079, 7.722], [0.265, 2.458, 6.761], [9.608, 6.411, 8.544], [4.755, 3.789, 8.312], [7.282, 1.773, 11.549], [8.018, 8.917, 17.736], [0.813, 10.108, 11.31], [3.973, 8.956, 5.913], [8.989, 3.591, 11.359], [6.451, 1.424, 6.833], [2.616, 4.356, 12.889], [10.038, 5.574, 12.609], [10.213, 9.863, 7.391], [10.016, 4.902, 11.201], [0.938, 4.188, 10.849], [1.187, 9.284, 5.314], [5.608, 6.042, 9.425], [2.599, 1.65, 10.023], [9.506, 5.06, 7.645], [9.482, 5.937, 10.07], [8.83, 9.76, 13.113], [5.422, 9.258, 8.232], [1.712, 4.614, 7.371], [3.032, 2.526, 6.638], [6.487, 8.022, 6.182], [5.645, 2.652, 6.121], [4.076, 6.558, 9.739], [9.346, 2.083, 6.095], [3.34, 6.514, 8.212], [2.411, 8.58, 6.186], [6.914, 4.845, 7.379], [5.633, 0.382, 13.09], [8.411, 7.38, 7.918], [0.525, 9.436, 9.871], [9.956, 10.477, 12.124], [2.516, 4.229, 11.274], [0.404, 7.352, 8.315], [8.251, 6.157, 5.596], [1.647, 2.975, 7.393], [6.047, 0.08, 6.029], [2.154, 8.475, 13.621], [5.942, 1.275, 8.366], [7.34, 3.4, 11.234], [10.173, 9.781, 5.77], [5.135, 0.091, 9.113], [8.738, 3.546, 5.611], [3.62, 0.561, 9.411], [0.667, 8.96, 8.335], [6.961, 3.751, 9.723], [1.73, 9.211, 12.256], [2.534, 5.522, 15.293], [3.776, 6.007, 19.105], [2.725, 4.087, 22.072], [9.722, 4.081, 22.079], [0.974, -0.054, 21.781], [0.979, 6.671, 23.174], [9.913, 5.415, 18.269], [6.397, 3.982, 19.896], [7.976, 5.196, 21.794], [0.766, 8.286, 19.36], [7.976, -0.053, 21.788], [6.228, 5.527, 23.605], [0.958, 2.668, 21.59], [4.475, 1.418, 23.174], [6.342, 6.99, 18.504], [2.724, 0.278, 23.591], [3.738, 4.147, 17.362], [6.222, 2.715, 23.558], [6.085, 9.213, 20.01], [2.734, 7.971, 23.537], [4.492, 7.92, 21.585], [0.97, 1.419, 23.173], [9.651, 4.225, 19.977], [4.483, 6.673, 23.173], [9.538, 1.002, 16.642], [9.729, 7.968, 23.551], [7.535, 6.22, 14.375], [2.729, 5.531, 23.597], [2.717, 2.717, 23.54], [6.229, 9.332, 22.069], [10.443, 2.917, 16.496], [9.725, 0.273, 23.598], [4.478, -0.053, 21.779], [6.233, 7.969, 23.548], [4.468, 4.086, 19.208], [7.803, 7.97, 19.455], [6.228, 4.082, 22.081], [6.018, 8.317, 15.251], [4.86, 0.57, 19.524], [2.646, 3.691, 19.956], [7.002, 6.894, 16.351], [6.22, 0.272, 23.596], [9.951, 1.647, 19.386], [0.969, 4.425, 17.454], [7.973, 1.419, 23.181], [7.304, 1.125, 19.002], [9.724, 9.332, 22.072], [1.583, 1.88, 17.432], [9.732, 5.525, 23.602], [4.483, 2.668, 21.592], [5.545, 0.589, 16.088], [4.48, 5.195, 21.789], [2.684, 5.824, 17.247], [9.511, 6.926, 19.523], [2.696, 8.667, 19.883], [5.98, 5.283, 16.204], [9.716, 2.716, 23.556], [7.971, 2.666, 21.596], [2.727, 9.337, 22.065], [9.537, 9.366, 19.976], [0.975, 5.193, 21.788], [4.458, 7.892, 19.154], [2.884, 0.835, 19.875], [1.462, 2.091, 19.506], [10.12, 4.08, 14.951], [1.102, 6.785, 18.13], [8.841, 3.649, 17.638], [6.266, 4.598, 14.308], [3.757, 7.62, 17.11], [0.973, 7.918, 21.588], [7.981, 6.673, 23.18], [8.14, 2.916, 19.434], [7.982, 7.917, 21.59], [9.766, 6.388, 14.524], [4.795, 2.179, 18.444], [5.088, 2.906, 14.73], [2.935, 0.162, 15.887], [0.521, 9.643, 17.878], [8.985, 0.109, 18.317], [4.436, 9.288, 16.048], [8.935, 6.354, 16.742], [1.207, 8.809, 14.89], [9.238, 8.45, 13.855], [4.616, 5.952, 13.604], [4.541, 9.759, 18.124], [3.825, 2.154, 16.416], [8.378, 0.569, 13.987], [9.626, 2.527, 13.488], [6.522, 4.274, 12.263], [5.386, 7.925, 12.828], [7.677, 3.078, 14.441], [0.963, 0.014, 16.048], [6.496, 1.412, 14.604], [2.094, 6.898, 13.221], [0.637, 1.64, 14.844]]}, "notes_on_the_results": {"known_limit": "Where our DFT code holds a lanthanide's 4f shell in the core, it uses pslibrary's PAW files with an added f projector. That projector was set by agreement with VASP, so a repeat in VASP isn't wholly independent. "}, "run_times": ["melt and quench of 2 cells with the learned potential PET-MAD, 64 runs (166 atoms): 2,493 to 5,575 s each on 4 vCPUs (AMD EPYC, Intel Xeon).", "r²SCAN relaxation in our DFT code, 127 runs (166 atoms): 112 to 939 s each on 16 vCPUs (AMD EPYC, Intel Xeon).", "HSE06 single point in our DFT code, 4 runs (166 atoms): 434 to 899 s each on 16 vCPUs (AMD EPYC, Intel Xeon)."]}